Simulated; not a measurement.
{"formula": "La2NbPt3Ge4", "space_group": "P-4m2", "property": "relaxed structure and formation energy", "method": {"name": "r²SCAN", "program": "dft", "known_error": "On alloys and other crystals with few anions or none in our tests, it missed measured formation enthalpies by 0.05 eV per atom and volumes by 1.5% on average. Its competing phases and elements may have used any of our builds. Put on one zero, their energies agreed within 0.13 meV per atom in nine of ten, but about one magnetic run in fifty ended in another state."}, "notes": ["A learned potential took the relaxation's first steps, and DFT finished it. No distortion of lower symmetry was looked for, except any that an order of spins or orbitals brings, so the crystal may be unstable against one.", "The values with spin–orbit coupling rest on a further run, with no atom moved and the spins started along c. All the others leave it out.", "The hull is built from a list of measured and predicted phases of these elements, in the same method. Most of those were relaxed by a learned potential and then loosely by DFT, which in a few left the potential's cell as it was.", "In our tests the cohesive energies of 22 transition metals missed by 0.4 eV per atom on average, and a compound carries its elements' errors in proportion.", "The states at the Fermi level are averaged over about 0.1 eV.", "A label such as Pt1 counts that element's sites, in the structure's order.", "Our list of phases has no other structure of this formula, so none was compared."], "caution": "Some of these results are doubtful; see the notes after them.", "values": {"formation_energy_eV_per_atom": -0.941, "energy_above_hull_meV_per_atom": 49, "cohesive_energy_eV_per_atom": 5.63, "band_gap_eV": 0.0, "states_at_fermi_level_per_eV_per_atom": 0.36, "unenhanced_sommerfeld_coefficient_mJ_per_K2_per_mol_of_atoms": 0.84, "density_g_per_cm3": 10.41, "volume_Å3_per_atom": 19.88, "magnetic_order": "antiferromagnetic", "kind_of_order_is_decided_in_this_method": false, "net_moment_μB_per_formula_unit": 0.0, "formation_energy_with_spin_orbit_eV_per_atom": -0.933, "band_gap_with_spin_orbit_eV": 0.0, "states_at_fermi_level_with_spin_orbit_per_eV_per_atom": 0.36, "dimensions_of_bonding": 3, "is_polar": false, "nearest_neighbours_Å": {"Pt–Ge": 2.51, "Nb–Ge": 2.62, "La–Pt": 3.3}, "neighbours": {"La": "6 Pt (4 at 3.30 and 2 at 3.53 Å), 8 Ge (4 at 3.31 and 4 at 3.33 Å) and 2 Nb at 3.53 Å", "Nb": "4 Ge at 2.62 Å, 4 Pt at 3.06 Å and 4 La at 3.53 Å", "Pt1": "4 Ge at 2.62 Å, 4 Nb at 3.06 Å and 4 La at 3.53 Å", "Pt2": "5 Ge (4 at 2.51 and 1 at 2.54 Å) and 4 La at 3.30 Å", "Ge1 and Ge2": "4 Pt at 2.51 Å, 4 Ge at 3.06 Å and 4 La at 3.31 Å", "Ge3": "3 Pt (1 at 2.54 and 2 at 2.62 Å), 2 Nb at 2.62 Å and 4 La at 3.33 Å"}, "shortest_distances_of_other_pairs_Å": {"Pt–Pt": 3.98}, "lowest_mixture_of_other_formulas": [{"formula": "LaPt2Ge2", "space_group": "P2_1/c", "share_of_atoms": 0.5, "formation_energy_eV_per_atom": -1.045, "structure_is_from": "the Materials Project"}, {"formula": "LaPtGe", "space_group": "I4_1md", "share_of_atoms": 0.18, "formation_energy_eV_per_atom": -1.206, "structure_is_from": "the Materials Project"}, {"formula": "Nb5Ge3", "space_group": "I4/mcm", "share_of_atoms": 0.16, "formation_energy_eV_per_atom": -0.555, "structure_is_from": "Alexandria"}, {"formula": "LaPtGe2", "space_group": "Cmcm", "share_of_atoms": 0.16, "formation_energy_eV_per_atom": -1.011, "structure_is_by_analogy": true}], "energy_above_that_mixture_meV_per_atom": 49}, "structure": {"cell": {"a": 4.332, "c": 10.596}, "sites": [["La", "2g", 0, 0.5, 0.2637], ["Nb", "1a", 0, 0, 0], ["Pt", "1b", 0.5, 0.5, 0], ["Pt", "2g", 0, 0.5, 0.6201], ["Ge", "1c", 0.5, 0.5, 0.5], ["Ge", "1d", 0, 0, 0.5], ["Ge", "2g", 0, 0.5, 0.8601]], "relaxed_in": "r²SCAN", "before_relaxation": {"source": "a calculated one from the Alexandria database", "space_group": "P-4m2", "cell": {"a": 4.339, "c": 10.727}, "sites": [["La", "2g", 0, 0.5, 0.2626], ["Nb", "1a", 0, 0, 0], ["Pt", "1b", 0.5, 0.5, 0], ["Pt", "2g", 0, 0.5, 0.6242], ["Ge", "1c", 0.5, 0.5, 0.5], ["Ge", "1d", 0, 0, 0.5], ["Ge", "2g", 0, 0.5, 0.8601]]}}, "notes_on_the_results": {"notes": ["The formation energy is relative to double hcp La, bcc Nb, fcc Pt and diamond Ge.", "The magnetic order is undecided, since the lowest states are too close to rank with confidence. Only some starts reach its moments, and DFT often gives such a metal moments that the real one lacks, so this one's may not be real."]}, "run_times": {"relaxation_and_ground_state": ["The learned potential PET-MAD, first guess at the structure, which DFT may not use (10 atoms): 22 s on 4 vCPUs (AMD EPYC).", "r²SCAN single point, 10 runs (10 atoms): from 16 s (192 k-points, light settings) to 73 s (432 k-points, spin-polarised) on 4 vCPUs (AMD EPYC), summing to 6.4 min.", "r²SCAN single point, 7 runs (spin-polarised): from 21 s (20 atoms, 96 k-points, light settings) to 59 s (20 atoms, 100 k-points, light settings) on 16 vCPUs (AMD EPYC), summing to 4.0 min.", "r²SCAN relaxation (10 atoms, 196 k-points, spin-polarised, 5 steps): 28 s on 16 vCPUs (AMD EPYC).", "r²SCAN single point with band energies (20 atoms, 256 k-points, bands at 70 k-points, spin-polarised): 78 s on 16 vCPUs (AMD EPYC).", "r²SCAN single point with density of states (20 atoms, 50 k-points, 400-point k-mesh for the density of states, spin-polarised): 32 s on 16 vCPUs (AMD EPYC).", "r²SCAN+SOC single point with density of states (20 atoms, 50 k-points, 400-point k-mesh for the density of states): 94 s on 16 vCPUs (AMD EPYC).", "Together these used 2.5 vCPU-hours."]}}